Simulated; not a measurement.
{"material": "ZrO2 with Sc on 6.25% of the cation sites and compensating vacancies on 1.56% of the O sites, as a (001) film at +2% biaxial strain", "series": ["Fluorite oxides with 2 Sc on cation sites and 1 anion vacancy, in a cell of 32 formula units, as a (001) film at +2% strain: the host changes", "ZrO2 with 2 X on cation sites and 1 anion vacancy, in a cell of 32 formula units, as a (001) film at +2% strain: the element X changes", "ZrO2 with 2 Sc on cation sites and 1 anion vacancy, in a cell of 32 formula units, as a (001) film: the strain changes", "ZrO2 with 2n Sc on cation sites and n anion vacancies, in a cell of 32 formula units, as a (001) film at +2% strain: the number n changes"], "method": "Plane-wave PAW DFT in our DFT code, with static nuclei, in a neutral periodic cell of 32 formula units, Zr30Sc2O63. Structures were searched with the learned potential PET-MAD, which also proposed the steps, and relaxed on r²SCAN+rVV10's forces at the k-point (¼, ¼, ¼). Values in r²SCAN, PBEsol and LDA are each relaxed again in that functional, on its own lattice, and HSE06's are single points on the r²SCAN+rVV10 structures. Energies, gaps and charges are taken on four k-points that include Γ, after a search for lower electronic states, which also tries spin in the main method, and in the others if the gap is narrow. A gap is between the last filled and the first empty level there, a defect's included. The smooth cutoff is centred at 570 eV, or 510 eV in HSE06. The film is a bulk cell with no surfaces, whose plane is held at this strain from the same composition's stress-free polar phase (positive is tensile). It can stretch and shear out of that plane. The polar phase's long axis is a, its polar and spacer layers alternate along b, and its polar axis is c. Space groups are those of the pure oxides. The starting state was tested for a plateau by relaxing its atoms further, towards 0.001 eV/Å, and then its cell if they moved, and any fall of over 0.5 meV per formula unit was kept. The reversed states and any minimum on a route weren't tested so. The cations are in one fixed quasi-random arrangement. Coordinations are Hoppe's effective ones, with their weighted bond lengths. The dopants' and vacancies' sites aren't searched again in the reversed state, so it can differ in energy. Uniform reversal is a climbing elastic band on which the rows of anions along c are held in step, as is the ions' net shift along a and b. The atoms are otherwise free. A barrier is its top over the starting state. That top wasn't tested for a second unstable direction, so a lower way may lie beside it. The polarisation is half the charge that a reversal moves along c, by Berry phases. Those phases, and the images' and the reversed state's energies, are at (¼, ¼, ¼). The steepest slope is the field along c at which the band's own path would run downhill throughout. Nothing is relaxed in a field, so it only estimates the intrinsic coercive field. Real films switch by nuclei and moving walls, at lower fields. The free path holds no atoms, and its barrier depends on the cell's size. It was searched with PET-MAD, on which its way between the saddles rests. The other methods have only the saddle that is highest in the main one.", "known_errors": ["The checks against measurements give mean differences, for r²SCAN+rVV10 unless another method is named. Our marks were set beforehand. A value's is in brackets, and changes between compositions or stresses have to be within 50% of their size, with 80% going the right way.", "The polarisation by the tetragonal route, against spontaneous ones inferred from Y-doped HfO2 films: 12% off on 3 values (mark 20%). This met our marks.", "That polarisation, against √3 times the remanent one of (111) HfO2 films with Ce, Y or Zr: 2.1 times as large on 5 values (mark 20%); the changes are 46% off; 2 of 2 go the right way. This missed our marks. A remanent value counts only the part of a film that is polar and switches.", "The steepest slope of a uniform reversal's energy against its polarisation, on the route where it's least, against the coercive fields along c of (111) HfO2 films with Ce, Y or Zr: 7.7 times as large on 5 values (mark 50%). This missed our marks. Films switch by nuclei and moving walls.", "Barriers have no measured values. Other dopants weren't checked, nor the effects of vacancies or strain.", "VASP's r²SCAN+rVV10 differs by 4% on 22 barriers (of 74 meV per formula unit on average).", "In undoped crystals, on 24 barriers (of 106 meV per formula unit on average), the differences from the RPA are 5% for r²SCAN+rVV10, 7% for r²SCAN, 5% for PBEsol, 9% for LDA and 12% for HSE06.", "The free path is searched twice, the second time harder, and the lower sound one is kept. ", "Our DFT code warns that the Berry phases' mesh is coarse, but 2×2×4 k-points changed 15 polarisations by 0.3% at most.", "Another quasi-random arrangement of the dopants changed 48 uniform barriers by 11% on average, and 37 meV per formula unit at most."], "doubts": ["Some of these results are doubtful; see the notes after them."], "starting_state": {"r²SCAN+rVV10": {"a_b_c_A": [5.365, 5.161, 5.035], "angles_deg": [89.9, 89.8, 90.0], "volume_per_cation_site_A3": 34.86, "by_element": {"Sc": {"coordination": 6.0, "bond_A": 2.147, "bader_charge_e": 2.12}, "Zr": {"coordination": 6.5, "bond_A": 2.153, "bader_charge_e": 2.69}, "O": {"coordination": 3.3, "bond_A": 2.153, "bader_charge_e": -1.35}}, "mean_anion_shifts_from_fluorite_A": {"tetragonal_along_a": 0.37, "polar_along_c": 0.249, "antipolar_along_c": 0.251}, "mean_stress_in_the_plane_GPa": 7.8}, "gap_eV": {"r²SCAN+rVV10": 3.79, "HSE06": 4.92}}, "uniform_reversal": {"by the tetragonal structure": {"motion": "The threefold oxygens go back through their fluorite sites, and the same layers end polar.", "barrier_meV_per_formula_unit": {"r²SCAN+rVV10": 31.3, "HSE06": 35.0}, "polarisation_uC_per_cm2": {"r²SCAN+rVV10": 42.3, "r²SCAN": 39.6, "PBEsol": 43.3, "LDA": 46.7}, "steepest_slope_as_a_field_there_and_back_MV_per_cm": {"r²SCAN+rVV10": [8.1, 7.0]}, "reversed_state's_energy_meV_per_formula_unit": {"r²SCAN+rVV10": 4.7, "r²SCAN": 5.1, "PBEsol": 4.6, "LDA": 4.2}, "no_field": "In r²SCAN, PBEsol and LDA the band takes another way, or is too irregular for one.", "r²SCAN+rVV10": {"tetragonal_minimum": "none, so the band may pass by other structures", "anions'_mean_travel_against_the_cations_A": 0.497, "effective_charge_of_an_anion_over_that_travel_e": -1.88, "images": {"charge_switched_uC_per_cm2": [0.0, 6.1, 12.2, 18.7, 25.8, 33.1, 40.7, 44.3, 47.7, 48.7, 47.4, 46.7, 48.5, 73.0, 78.9, 84.6], "energy_meV_per_formula_unit": [0.0, 4.5, 14.6, 24.9, 30.8, 31.2, 30.0, 29.8, 29.4, 29.9, 29.3, 29.0, 27.6, 17.7, 8.8, 4.7], "largest_force_left_eV_per_A": 0.07}}, "top": {"r²SCAN+rVV10": {"a_b_c_A": [5.365, 5.161, 5.037], "angles_deg": [90.4, 89.9, 90.0], "volume_per_cation_site_A3": 34.87, "by_element": {"Sc": {"coordination": 5.3, "bond_A": 2.124, "bader_charge_e": 2.12}, "Zr": {"coordination": 5.9, "bond_A": 2.138, "bader_charge_e": 2.69}, "O": {"coordination": 3.0, "bond_A": 2.137, "bader_charge_e": -1.35}}, "mean_anion_shifts_from_fluorite_A": {"tetragonal_along_a": 0.324, "polar_along_c": 0.05, "antipolar_along_c": 0.051}, "mean_stress_in_the_plane_GPa": 8.0}, "gap_eV": {"r²SCAN+rVV10": 4.2, "HSE06": 5.31}}}, "with the layers changing roles": {"motion": "The spacer layers turn polar as the polar ones turn into spacers. Halfway is the Pbcn structure, or the tetragonal one where the antipolar shift vanishes.", "barrier_meV_per_formula_unit": {"r²SCAN+rVV10": 20.7, "r²SCAN": 13.6, "HSE06": 8.2}, "HSE06_along_the_band": {"about": "The r²SCAN+rVV10 top is image 3, where the start is 0. HSE06 was run on each inner image whose r²SCAN+rVV10 energy over the start is positive and exceeds 80% of HSE06's at that top, and its highest counts as its top. Its own path wasn't relaxed.", "energy_by_image_meV_per_formula_unit": {"2": 6.5, "3": 8.2, "4": 3.5, "5": -8.9, "11": -10.0, "12": 0.9, "13": 4.3, "14": 4.4, "the band's end": 6.0}}, "polarisation_uC_per_cm2": {"r²SCAN+rVV10": 41.9, "r²SCAN": 38.7, "PBEsol": 42.7, "LDA": 46.3}, "steepest_slope_as_a_field_there_and_back_MV_per_cm": {"r²SCAN+rVV10": [27.8, 24.0]}, "reversed_state's_energy_meV_per_formula_unit": {"r²SCAN+rVV10": 6.8, "r²SCAN": 6.2, "PBEsol": 7.7, "LDA": 8.8}, "no_field": "In r²SCAN, PBEsol and LDA the band takes another way, or is too irregular for one.", "antipolar_shift_near_halfway_A": {"r²SCAN+rVV10": 0.23, "r²SCAN": 0.24, "PBEsol": 0.25, "LDA": 0.24}, "r²SCAN+rVV10": {"note": "A structure on the way lies below both polar states, so they're only metastable against it.", "anions'_mean_travel_against_the_cations_A": 0.492, "effective_charge_of_an_anion_over_that_travel_e": -1.88, "images": {"charge_switched_uC_per_cm2": [0.0, 5.0, 17.9, 22.6, 28.5, 34.4, 42.3, 47.2, 50.5, 55.0, 60.7, 66.9, 73.2, 78.8, 83.8], "energy_meV_per_formula_unit": [0.0, 4.5, 13.8, 20.6, 18.6, 9.7, -4.2, -41.7, -47.3, -27.3, -6.6, 9.0, 15.7, 14.2, 9.6, 6.8], "largest_force_left_eV_per_A": 0.08}}, "top": {"r²SCAN+rVV10": {"a_b_c_A": [5.365, 5.161, 5.074], "angles_deg": [90.1, 92.8, 90.0], "volume_per_cation_site_A3": 35.09, "by_element": {"Sc": {"coordination": 5.7, "bond_A": 2.128, "bader_charge_e": 2.12}, "Zr": {"coordination": 6.2, "bond_A": 2.132, "bader_charge_e": 2.69}, "O": {"coordination": 3.1, "bond_A": 2.134, "bader_charge_e": -1.35}}, "mean_anion_shifts_from_fluorite_A": {"tetragonal_along_a": 0.371, "polar_along_c": 0.145, "antipolar_along_c": 0.205}, "mean_stress_in_the_plane_GPa": 4.9}, "gap_eV": {"r²SCAN+rVV10": 3.95, "HSE06": 5.07}}}, "across the cation planes": {"motion": "The threefold oxygens go on through a plane of cations, by the Pbcm structure. That moves charge the opposite way to the other two routes.", "barrier_meV_per_formula_unit": {"r²SCAN+rVV10": 139.3, "r²SCAN": 155.8, "PBEsol": 140.2, "LDA": 129.5, "HSE06": 177.2}, "polarisation_uC_per_cm2": {"r²SCAN+rVV10": 69.2, "r²SCAN": 71.5, "PBEsol": 68.8, "LDA": 67.2}, "steepest_slope_as_a_field_there_and_back_MV_per_cm": {"r²SCAN+rVV10": [14.3, 14.1], "r²SCAN": [15.5, 15.2], "PBEsol": [14.8, 14.5], "LDA": [14.5, 14.3]}, "reversed_state's_energy_meV_per_formula_unit": {"r²SCAN+rVV10": 1.8, "r²SCAN": 1.9, "PBEsol": 1.8, "LDA": 1.6}, "r²SCAN+rVV10": {"anions'_mean_travel_against_the_cations_A": 0.741, "effective_charge_of_an_anion_over_that_travel_e": -2.07, "images": {"charge_switched_uC_per_cm2": [0.0, 8.3, 19.4, 33.6, 50.7, 69.6, 88.0, 104.9, 119.2, 130.2, 138.5], "energy_meV_per_formula_unit": [0.0, 8.0, 35.4, 79.5, 121.4, 139.4, 121.8, 79.7, 36.1, 9.6, 1.8], "largest_force_left_eV_per_A": 0.05}}, "top": {"r²SCAN+rVV10": {"a_b_c_A": [5.365, 5.161, 4.883], "volume_per_cation_site_A3": 33.8, "by_element": {"Sc": {"coordination": 5.4, "bond_A": 2.112, "bader_charge_e": 2.1}, "Zr": {"coordination": 6.3, "bond_A": 2.155, "bader_charge_e": 2.68}, "O": {"coordination": 3.2, "bond_A": 2.142, "bader_charge_e": -1.34}}, "mean_anion_shifts_from_fluorite_A": {"tetragonal_along_a": 0.355, "polar_along_c": 0.603, "antipolar_along_c": 0.603}, "mean_stress_in_the_plane_GPa": 9.0}, "gap_eV": {"r²SCAN+rVV10": 3.42, "HSE06": 4.57}}}}, "easiest_uniform_route": {"r²SCAN+rVV10": "with the layers changing roles", "HSE06": "with the layers changing roles"}, "lowest_free_path_found": {"search": "PET-MAD relaxed 14 paths, towards 3 reversed states. The one that was kept, by its r²SCAN+rVV10 top, began as the route with the layers changing roles, taken as a moving front. It has 2 high summits in PET-MAD, of which r²SCAN+rVV10 refined 1.", "barrier_meV_per_formula_unit": {"r²SCAN+rVV10": 15.4, "r²SCAN": 10.0, "PBEsol": 13.3, "LDA": 20.0}, "PET-MAD": {"deepest_well_on_the_way_under_both_polar_states_meV_per_formula_unit": 69}, "r²SCAN+rVV10": {"barrier_eV_per_cell": 0.49, "barrier_over_the_lowest_uniform_one": 0.74, "rows_of_oxygen_at_the_top": {"under a fifth of the way": 13, "on their way": 3, "over four fifths of the way": 0}}, "top": {"r²SCAN+rVV10": {"a_b_c_A": [5.365, 5.161, 5.065], "angles_deg": [89.9, 92.3, 90.0], "volume_per_cation_site_A3": 35.03, "by_element": {"Sc": {"coordination": 5.8, "bond_A": 2.13, "bader_charge_e": 2.12}, "Zr": {"coordination": 6.3, "bond_A": 2.139, "bader_charge_e": 2.69}, "O": {"coordination": 3.2, "bond_A": 2.14, "bader_charge_e": -1.35}}, "mean_anion_shifts_from_fluorite_A": {"tetragonal_along_a": 0.38, "polar_along_c": 0.182, "antipolar_along_c": 0.243}, "mean_stress_in_the_plane_GPa": 5.4}, "gap_eV": {"r²SCAN+rVV10": 4.0}}}, "changes": {"from": "ZrO2 with Sc on 6.25% of the cation sites and compensating vacancies on 1.56% of the O sites, as a (001) film at 0% biaxial strain", "the barrier to uniform reversal by the tetragonal structure, in meV per formula unit": {"r²SCAN+rVV10": -0.6, "HSE06": 2.9, "methods_agree_on_the_sign": "too close to tell among these, but there is no value in r²SCAN, PBEsol and LDA"}, "the barrier to uniform reversal with the layers changing roles, in meV per formula unit": "Not compared, as the two cases' bands pass by different structures halfway.", "the barrier to uniform reversal across the cation planes, in meV per formula unit": {"r²SCAN+rVV10": 4.4, "r²SCAN": 10.0, "PBEsol": 2.7, "LDA": -6.3, "HSE06": 12.0, "methods_agree_on_the_sign": "no"}, "the barrier on the lowest free path found, in meV per formula unit": {"r²SCAN+rVV10": -14.7, "r²SCAN": -20.3, "PBEsol": -14.3, "HSE06": -27.1, "methods_agree_on_the_sign": "yes", "note": "The other case's record lists a doubt on this. The two paths lead to different reversed states, by different routes, which the methods can rank differently."}, "the polarisation that reverses by the tetragonal structure, in μC/cm²": {"r²SCAN+rVV10": -7.3, "r²SCAN": -8.2, "PBEsol": -7.0, "LDA": -5.3, "methods_agree_on_the_sign": "yes"}, "the polarisation that reverses across the cation planes, in μC/cm²": {"r²SCAN+rVV10": 2.8, "r²SCAN": 3.9, "PBEsol": 2.6, "LDA": 0.8, "methods_agree_on_the_sign": "yes"}}, "r²SCAN+rVV10_structure_at_the_top_with_the_layers_changing_roles": {"cell_A": [[10.731, 0.0, 0.0], [0.0, 10.322, 0.0], [-0.5, -0.022, 10.136]], "fractional_positions": {"Sc": "0.0094 0.0085 0.0068; 0.2206 0.5189 0.2738", "Zr": "0.0204 0.0108 0.5012; 0.9895 0.2484 0.2529; 0.9859 0.2561 0.7660; 0.0128 0.5105 0.0065; 0.0162 0.5081 0.5038; 0.9858 0.7499 0.2525; 0.9845 0.7560 0.7656; 0.2332 0.0016 0.2597; 0.2306 0.9886 0.7626; 0.2508 0.2292 0.9883; 0.2704 0.2392 0.5011; 0.2347 0.4980 0.7580; 0.2574 0.7380 0.0050; 0.2687 0.7400 0.5034; 0.5077 0.0141 0.0064; 0.5217 0.0076 0.5064; 0.5067 0.2450 0.2678; 0.4870 0.2591 0.7652; 0.5089 0.5141 0.0015; 0.5146 0.5117 0.4985; 0.4848 0.7489 0.2570; 0.4837 0.7548 0.7624; 0.7407 0.9989 0.2574; 0.7380 0.9923 0.7680; 0.7613 0.2387 0.0028; 0.7741 0.2360 0.5043; 0.7343 0.5019 0.2557; 0.7352 0.4977 0.7583; 0.7600 0.7385 0.0010; 0.7705 0.7386 0.5022", "O": "0.1497 0.1377 0.1287; 0.1140 0.1414 0.3773; 0.1700 0.1203 0.6227; 0.1078 0.1328 0.8754; 0.0876 0.3955 0.1642; 0.1721 0.3997 0.4244; 0.0708 0.3992 0.6689; 0.1592 0.3892 0.9132; 0.1365 0.6441 0.1291; 0.1089 0.6402 0.3789; 0.1607 0.6273 0.6248; 0.1053 0.6302 0.8772; 0.0668 0.9055 0.1741; 0.1768 0.8999 0.4198; 0.0705 0.8965 0.6653; 0.1540 0.8843 0.9134; 0.3975 0.1526 0.1229; 0.3677 0.1101 0.3755; 0.4225 0.1343 0.6217; 0.3544 0.1107 0.8744; 0.4147 0.3584 0.3978; 0.3228 0.3531 0.6673; 0.4043 0.3584 0.9245; 0.3917 0.6164 0.1260; 0.3606 0.6166 0.3775; 0.4099 0.6230 0.6257; 0.3552 0.6164 0.8765; 0.3198 0.8567 0.1652; 0.4269 0.8514 0.4197; 0.3241 0.8532 0.6662; 0.4083 0.8597 0.9178; 0.6480 0.1353 0.1315; 0.6205 0.1333 0.3825; 0.6711 0.1199 0.6268; 0.6036 0.1361 0.8806; 0.5599 0.4028 0.1668; 0.6676 0.3885 0.4111; 0.5702 0.3985 0.6641; 0.6572 0.3924 0.9142; 0.6422 0.6348 0.1259; 0.6093 0.6356 0.3748; 0.6598 0.6240 0.6209; 0.6066 0.6371 0.8752; 0.5645 0.9073 0.1716; 0.6764 0.8948 0.4163; 0.5728 0.8963 0.6695; 0.6559 0.8947 0.9223; 0.8956 0.1193 0.1265; 0.8661 0.1084 0.3776; 0.9202 0.1301 0.6234; 0.8539 0.1205 0.8739; 0.8213 0.3534 0.1662; 0.9236 0.3516 0.4140; 0.8228 0.3548 0.6655; 0.9096 0.3600 0.9190; 0.8920 0.6137 0.1255; 0.8589 0.6087 0.3762; 0.9110 0.6255 0.6257; 0.8554 0.6154 0.8756; 0.8167 0.8452 0.1698; 0.9267 0.8503 0.4188; 0.8220 0.8516 0.6679; 0.9034 0.8601 0.9163"}}, "notes_on_the_results": {"doubts": ["In r²SCAN the band by the tetragonal structure settled on another way than in r²SCAN+rVV10, so its top (31.4 meV per formula unit) isn't counted as this route's barrier.", "In PBEsol the band by the tetragonal structure settled on another way than in r²SCAN+rVV10, so its top (32.8 meV per formula unit) isn't counted as this route's barrier.", "In LDA the band by the tetragonal structure falls into another phase, and has its top between two forms of that, so its top (30.1 meV per formula unit) isn't counted as this route's barrier.", "In r²SCAN+rVV10 the band with the layers changing roles passes through a structure 47 meV per formula unit below both polar states. The barrier that is given counts from the start, and the climb out of that structure is larger.", "In PBEsol the band with the layers changing roles settled on another way than in r²SCAN+rVV10, so its top (15.9 meV per formula unit) isn't counted as this route's barrier.", "In LDA the band with the layers changing roles settled on another way than in r²SCAN+rVV10, so its top (23.4 meV per formula unit) isn't counted as this route's barrier.", "In PET-MAD the free path passes through a structure 69 meV per formula unit below both polar states. The barrier that is given counts from the start, and the climb out of that structure is larger.", "On the free path HSE06 has only a point at the r²SCAN+rVV10 top, and is much lower there. Its own top may lie elsewhere on that path and be higher."]}, "run_times": ["tighter r²SCAN+rVV10 relaxations of the phases in our DFT code, 5 runs (95 atoms): 75 to 148 s each on 8 vCPUs (AMD EPYC, Intel Xeon).", "one route's r²SCAN+rVV10 relaxations and elastic bands in our DFT code, with starts and steps from PET-MAD, 3 runs (95 atoms): 1,357 to 3,190 s each on 8 vCPUs (Intel Xeon).", "a search for paths with PET-MAD, and its r²SCAN+rVV10 saddles in our DFT code, 2 runs (95 atoms): 1,724 to 2,688 s each on 16 vCPUs (Intel Xeon).", "r²SCAN+rVV10 single points in our DFT code, with a search for lower electronic states and Bader charges (95 atoms): 1,381 s on 8 vCPUs (AMD EPYC 9755).", "the phases, bands and saddle relaxed again in r²SCAN, in our DFT code, with steps from PET-MAD (95 atoms): 3,665 s on 8 vCPUs (AMD EPYC).", "tighter r²SCAN relaxations of the phases in our DFT code (95 atoms): 281 s on 8 vCPUs (Intel Xeon).", "r²SCAN single points in our DFT code, with a search for lower electronic states (95 atoms): 708 s on 8 vCPUs (AMD EPYC 9755).", "the phases, bands and saddle relaxed again in PBEsol, in our DFT code, with steps from PET-MAD (95 atoms): 5,186 s on 8 vCPUs (Intel Xeon).", "tighter PBEsol relaxations of the phases in our DFT code (95 atoms): 388 s on 8 vCPUs (Intel Xeon).", "PBEsol single points in our DFT code, with a search for lower electronic states (95 atoms): 360 s on 8 vCPUs (Intel Xeon).", "the phases, bands and saddle relaxed again in LDA, in our DFT code, with steps from PET-MAD (95 atoms): 6,542 s on 8 vCPUs (Intel Xeon).", "tighter LDA relaxations of the phases in our DFT code (95 atoms): 266 s on 8 vCPUs (Intel Xeon).", "LDA single points in our DFT code, with a search for lower electronic states (95 atoms): 186 s on 8 vCPUs (Intel Xeon).", "HSE06 single points in our DFT code, with a search for lower electronic states (95 atoms): 2,265 s on 16 vCPUs (AMD EPYC).", "r²SCAN+rVV10 single points in our DFT code, with a search for lower electronic states and Berry phases (95 atoms): 5,993 s on 8 vCPUs (Intel Xeon).", "r²SCAN single points in our DFT code, with a search for lower electronic states and Berry phases (95 atoms): 3,266 s on 8 vCPUs (Intel Xeon).", "PBEsol single points in our DFT code, with a search for lower electronic states and Berry phases (95 atoms): 1,664 s on 8 vCPUs (Intel Xeon).", "LDA single points in our DFT code, with a search for lower electronic states and Berry phases (95 atoms): 1,311 s on 8 vCPUs (Intel Xeon).", "HSE06 single points in our DFT code, with a search for lower electronic states, 2 runs (95 atoms): 16 to 60 s each on one H100."]}